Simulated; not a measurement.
{"formula": "CaAs2O6", "space_group": "P-31m", "property": "surface energy and band edges", "of": {"face": "(1 0 -1 1)", "termination": "O, with O at 0.09 Å and As at 0.51 Å beneath it as cut"}, "method": {"name": "r²SCAN on a slab, with HSE06 for the band edges that are marked so", "program": "dft", "known_error": "In our tests on ten faces, ionisation energies were on average 0.4 eV off in HSE06 and 0.8 in r²SCAN, and up to 1.1 and 1.7 too low (MgO), and seven faces' affinities 0.3 and 0.4 eV off on average, and up to 0.9 and 1.2; the surface energy is untested."}, "notes": ["The band edges are the crystal's own, and leave out the face's states in the gap.", "The cut breaks 6.3 As–O (1.84 Å) and 6.3 Ca–O (2.37 Å) bonds per nm², for the two new faces together.", "The slab is bare and stoichiometric. A learned potential (PET-OMat) chose its cut and starting positions, from which r²SCAN relaxed it, with its middle held. A reconstruction may have been missed.", "The remaining notes are on the crystal's structure and ground state.", "The gap in r²SCAN is typically 20 to 30% too narrow, by our tests."], "structure": {"cell": {"a": 4.841, "c": 5.098}, "sites": [["Ca", "1a", 0, 0, 0], ["As", "2d", "1/3", "2/3", 0.5], ["O", "6k", 0.3769, 0, 0.2981]], "relaxed_in": "r²SCAN", "starting_structure": "a calculated one from the Materials Project", "slab": {"atoms": 54, "thickness_A": 19.4, "surface_cell": {"a": 4.84, "b": 7.03, "gamma": 69.9}}}, "values": {"surface_energy_J_per_m2": 0.87, "ionisation_energy_eV": 8.26, "electron_affinity_eV": 3.77, "ionisation_energy_hse06_eV": 9.12, "electron_affinity_hse06_eV": 3.4, "gap_at_face_eV": 3.65, "filled_surface_states_above_valence_top_eV": 0.83, "tensile_surface_stress_averaged_over_directions_N_per_m": 1.2, "outer_atoms_move_out_from_slab_middle_A": {"O": -0.06}}, "ground_state": {"method": "r²SCAN", "program": "dft", "energy_above_hull_meV_per_atom": 0, "magnetic_order": "none"}, "run_times": {"this_property": ["The learned potential PET-OMat, first guess at the structure, which DFT may not use (9 atoms): 9 s on 4 vCPUs (AMD EPYC).", "The learned potential PET-OMat, screening and relaxations of candidate slabs, 3 runs (at most 128 atoms): from 87 s (1 face) to 6.5 min (13 faces) on 16 vCPUs, summing to 10 min.", "r²SCAN relaxation in a fixed cell (36 atoms, 12 k-points, cell with vacuum, 5 steps): 45 s on 4 vCPUs (Intel Xeon 6975P-C).", "r²SCAN relaxation in a fixed cell, 7 runs (cell with vacuum): from 16 s (27 atoms, 16 k-points, 5 steps) to 40 s (90 atoms, 8 k-points, 4 steps) on 16 vCPUs (AMD EPYC), summing to 3.0 min.", "r²SCAN single point, 7 runs (cell with vacuum): from 8 s (36 atoms, 15 k-points) to 35 s (90 atoms, 10 k-points) on 16 vCPUs (AMD EPYC), summing to 2.3 min.", "r²SCAN single point, 9 runs: from 7 s (9 atoms, 120 k-points) to 49 s (54 atoms, 15 k-points, cell with vacuum) on 4 vCPUs, summing to 2.8 min.", "r²SCAN single point with band energies, 4 runs (cell with vacuum): from 43 s (54 atoms, 15 k-points, bands at 29 k-points) to 81 s (90 atoms, 10 k-points, bands at 22 k-points) on 16 vCPUs (AMD EPYC), summing to 3.7 min.", "r²SCAN single point with band energies, 2 runs (9 atoms, bands at 1 k-point): 5 s (4×4×4 k-mesh) and 5 s (81 k-points) on 4 vCPUs (AMD EPYC).", "HSE06 single point with band energies (9 atoms, 4×4×4 k-mesh, bands at 4 k-points): 9 s on 16 vCPUs (AMD EPYC).", "HSE06 single point, 4 runs (cell with vacuum): from 2.1 min (27 atoms, 9 k-points) to 9.8 min (54 atoms, 6 k-points) on 16 vCPUs (AMD EPYC), summing to 25 min.", "Together these used 12 vCPU-hours.", "These runs were for 4 cuts of its faces together."]}}